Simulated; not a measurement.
{"formula": "La12Pd5In", "space_group": "Immm", "property": "Bader charges", "method": {"name": "r²SCAN, with Bader's analysis of the density", "program": "our DFT code", "known_error": "In our tests on over 100 crystals, our DFT code's and VASP's mean charges of an element differed by 0.01 e in the median, and by about 0.3 e at most, in perchlorates, where our DFT code's match a calculation with all the electrons."}, "notes": ["Sites are numbered by element in the order of the structure's list, and are given only where an element's atoms differ by 0.05 e or more.", "A Bader charge is not an oxidation state: in a salt it's usually smaller, and in an alloy it also counts how the atoms share the space.", "Our own script averages the atoms' charges, and gives any maximum of the density on a bond between two like atoms of a non-metal or metalloid to those atoms.", "Electrons between the atoms, as in an electride, count as an atom's unless the density has a maximum there."], "values": {"mean_charges_e": {"La": 0.88, "Pd": -1.72, "In": -1.95}, "charges_of_unlike_sites_e": {"La1": 0.7, "La2": 0.95, "La3": 0.99, "Pd1": -1.94, "Pd2": -1.61, "Pd3": -1.71}, "mean_basin_volumes_Å3": {"La": 30.0, "Pd": 30.0, "In": 47.0}}, "structure": {"cell": {"a": 9.947, "b": 10.378, "c": 10.804}, "sites": [["La", "8l", 0, 0.186, 0.2122], ["La", "8m", 0.3037, 0, 0.3268], ["La", "8n", 0.2967, 0.1784, 0], ["Pd", "2a", 0, 0, 0], ["Pd", "4g", 0, 0.3574, 0], ["Pd", "4j", 0.5, 0, 0.1329], ["In", "2c", 0.5, 0.5, 0]], "relaxed_in": "r²SCAN", "starting_structure": "a calculated one from the Alexandria database"}, "ground_state": {"method": "r²SCAN", "program": "our DFT code", "energy_above_hull_meV_per_atom": 17, "magnetic_order": "none"}, "run_times": {"this_property": ["Our DFT code, r²SCAN single point with Bader charges (18 atoms, 192 k-points): 30 s on 16 vCPUs (AMD EPYC)."]}}